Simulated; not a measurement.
{"formula": "BaPbHgO2Br2", "space_group": "Cm", "property": "band gap", "method": {"name": "HSE06, without phonons or spin–orbit coupling, but for the values that name the coupling", "program": "dft", "known_error": "In our tests on ten halides of Tl or Pb, HSE06 without spin–orbit coupling missed the measured gap by 0.3 eV on average, either way."}, "notes": ["The change that spin–orbit coupling makes to the gap is from HSE06 made self-consistent with it.", "In our tests on five halides of Tl or Pb, HSE06's gap with the coupling was 0.4 to 1.0 eV narrower than the measured one.", "Coordinates of k are in the reciprocal axes of the conventional cell."], "structure": {"cell": {"a": 11.955, "b": 4.117, "c": 8.269, "beta": 122.51}, "sites": [["Ba", "2a", 0, 0, 0], ["Pb", "2a", 0.3731, 0, 0.5222], ["Hg", "2a", 0.1763, 0, 0.7279], ["O", "2a", 0.3649, 0, 0.7928], ["O", "2a", 0.9885, 0, 0.666], ["Br", "2a", 0.6021, 0, 0.3809], ["Br", "2a", 0.7495, 0, 0.0779]], "relaxed_in": "r²SCAN+rVV10", "starting_structure": "a calculated one from the Open Quantum Materials Database"}, "values": {"band_gap_eV": 3.86, "gap_type": "direct", "valence_top_at": "zone-boundary point k = (0, 0, 0.5)", "conduction_bottom_at": "zone-boundary point k = (0, 0, 0.5)", "least_direct_gap_eV": 3.86, "band_gap_with_spin_orbit_eV": 3.59, "gap_type_with_spin_orbit": "indirect", "least_direct_gap_with_spin_orbit_eV": 3.65}, "ground_state": {"method": "r²SCAN+rVV10", "program": "dft", "energy_above_hull_meV_per_atom": 0, "band_gap_eV": 3.11, "band_gap_with_spin_orbit_eV": 2.85, "magnetic_order": "none"}, "notes_on_the_results": {"notes": ["The valence bands are as high at a point near k = (1.01, 0.12, −0.17), to within 0.01 eV."]}, "run_times": {"this_property": ["HSE06 single point with band energies, 2 runs (7 atoms): 7 s (24 k-points, bands at 4 k-points) and 16 s (36 k-points, bands at 5 k-points) on 16 vCPUs.", "HSE06+SOC single point with band energies (7 atoms, 24 k-points, bands at 4 k-points): 1.8 min on 16 vCPUs (Intel Xeon).", "Together these used 34 vCPU-minutes."]}}